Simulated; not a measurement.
{"formula": "Ti3Ir2Au3", "space_group": "P-62m", "property": "optical response and colour of a metal", "method": {"name": "r²SCAN", "program": "dft", "known_error": "In our tests on 21 metals, its reflectance near 633 nm missed the measured one by 4 percentage points in the median, but by 19 to 28 in copper, TiN and AuAl₂, and in an earlier test by 38 in VN."}, "notes": ["The spectrum is that of independent particles, without local fields or spin–orbit coupling. The free electrons' damping isn't calculated, but taken as 0.1 eV. The transitions between bands are smeared by 0.1 eV, and their lifetimes, which would smooth peaks and dips, are left out.", "A reflectance is a flat surface's at normal incidence, and the colour is that of its mirror reflection in daylight. They and ε are means over polarisations. The film is free-standing and has that mean ε, and the sunlight is AM1.5G. The sphere is far smaller than the wavelength, and a value for a range is a mean over photon energy. The dip is the lowest clear local minimum from 390 to 750 nm, and its place is only rough.", "r²SCAN puts the filled d bands of Au too high, so any transitions from them begin too low, in a true metal by some tenths of an eV.", "The lowest plasmon is taken as the first energy at which ε₁ rises through zero with an ε₂ under 2, or under 5 if that zero is sharp. The strongest peak of energy loss can lie far higher. Over 8 eV ε₁ often grazes zero, so the plasmon can be many eV wide, and another zero could have counted. Its energy hasn't been tested against measurement."], "values": {"unscreened_plasma_energy_of_free_electrons_eV": 2.84, "least_unscreened_plasma_energy_over_polarisations_eV": 2.49, "polarisation_of_plasmon_and_onset": "across c", "lowest_plasmon_eV": 11.69, "interband_onset_eV": null, "reflectance_percent": {"450 nm": 50, "550 nm": 54, "633 nm": 54, "650 nm": 55}, "permittivity_at_633_nm": {"ε1": 4.5, "ε2": 25}, "dip_in_reflectance": {"wavelength_nm": 410, "reflectance_percent": 48}, "interband_ε2": {"0.5 eV": 70, "0.75 eV": 47, "1 eV": 39, "1.25 eV": 34, "1.5 eV": 28, "2 eV": 25, "3 eV": 17, "5 eV": 12}, "colour_CIELAB": {"L*": 78, "a*": -1, "b*": 3, "C*": 3}, "sunlight_absorbed_by_an_opaque_piece_percent": 43, "daylight_through_a_10_nm_film_percent": 19, "width_of_hyperbolic_range_eV": 0.0, "absorption_of_a_small_sphere_in_water_um2_per_um3": {"400 to 700 nm": 11, "700 to 1350 nm": 4.3}, "mean_interband_ε2_from_800_to_2500_nm": 41}, "structure": {"cell": {"a": 7.145, "c": 2.95}, "sites": [["Ti", "3f", 0.4121, 0, 0], ["Ir", "2d", "1/3", "2/3", 0.5], ["Au", "3g", 0.7706, 0, 0.5]], "relaxed_in": "r²SCAN", "starting_structure": "a guess, made by putting other elements into a known structure and scaling its cell"}, "ground_state": {"method": "r²SCAN", "program": "dft", "energy_above_hull_meV_per_atom": 24, "magnetic_order": "none"}, "notes_on_the_results": {"notes": ["The free electrons' plasma energy is 2.84 eV (3.0 across c and 2.5 along c). The plasmon is given for light polarised across c, where the crystal conducts best. That polarisation's ε₁ first rises through zero at 0.38 eV, but with an ε₂ of 82 that is too damped to count as a plasmon. The lowest zero that is sharp, or has little loss, is the plasmon at 11.69 eV.", "For light polarised across c, the ε₂ of the transitions between bands is already over 1 at 0.3 eV, the lowest energy that is looked at, so no onset is given. A clear window, in which it stays under 1 just above the plasmon, is looked for only where the plasmon lies under 5 eV.", "At 633 nm, depending on the polarisation, it reflects 51% across c and 60% along c, a contrast of 9 points.", "The absorption of a small sphere of it in water has no strong, clear peak between 0.5 and 5 eV, but rises to 45 μm² per μm³ by 5 eV. The sphere's plasmon needs ε₁ near −3.5 and a small ε₂.", "From 2.19 eV to 3.09 eV, ε₁ is negative for one polarisation and positive for another, and that is the widest of several such stretches. But to count as hyperbolic it has to be larger in size than ε₂ in both, and no such range is 0.05 eV wide. Within that stretch it comes nearest at 2.44 eV, where ε is 5.3 + 19i across c and −4.4 + 26i along c."]}, "run_times": {"this_property": ["r²SCAN single point with independent-particle optics (8 atoms, 540 k-points, 129 bands, k·p interpolation between the k-points): 1.7 min on 4 vCPUs (AMD EPYC)."]}}